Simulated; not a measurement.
{"formula": "Sc5Pb3", "space_group": "P6_3/mcm", "property": "relaxed structure and ground state", "method": {"name": "PBE0", "program": "dft", "in_general": "The crystal is relaxed with density functional theory in a plane-wave PAW code, using PBE0, a hybrid functional with a quarter of exact exchange, with spin. DFT starts from a learned potential's guess (PET-MAD or PET-OMat) where that lies near the starting structure, and from the starting structure too where the guess goes far. A few collinear magnetic orders are tried wherever a moment survives, and the relaxation keeps the starting symmetry unless such an order lowers it. All this is at 0 K, for perfectly ordered crystals, without zero-point energy, spin–orbit coupling, a Hubbard U or long-range dispersion forces. Here r²SCAN relaxes each crystal first and searches its magnetic orders. PBE0 then relaxes it again on a coarser k-mesh, and its energy is corrected to the usual mesh by the change that r²SCAN shows between the two. In HSE06, where we tested it, that leaves an error of about 2 meV per atom in an insulator, and up to 20 in a metal. Where both functionals give a crystal no moments and a gap of over 0.15 eV, and r²SCAN shows that the coarser mesh displaces its structure, that is corrected in the same way."}, "notes": ["PBE0 began from r²SCAN's result, and ran on a coarser k-mesh. Its energy is corrected to the usual mesh by the change that r²SCAN shows between the two, which in a metal leaves it uncertain by 5 to 20 meV per atom."], "values": {"volume_Å3_per_atom": 24.09, "density_g_per_cm3": 7.29, "formation_energy_eV_per_atom": -0.578, "band_gap_eV": 0.0, "magnetic_order": "none"}, "structure": {"cell": {"a": 8.487, "c": 6.178}, "sites": [["Sc", "4d", "1/3", "2/3", 0], ["Sc", "6g", 0.2354, 0, 0.25], ["Pb", "6g", 0.6068, 0, 0.25]], "relaxed_in": "PBE0", "starting_structure": "a measured one from the Crystallography Open Database", "before_relaxation": {"space_group": "P6_3/mcm", "cell": {"a": 8.467, "c": 6.158}, "sites": [["Sc", "4d", "1/3", "2/3", 0], ["Sc", "6g", 0.24, 0, 0.25], ["Pb", "6g", 0.606, 0, 0.25]]}}, "measured": ["Measured at an unlisted temperature: a = 8.467 Å and c = 6.158 Å (Jeitschko and Parthé, Acta Crystallographica 19, 275, 1965; COD 2310215). The relaxed volume is 0.8% larger. In the measured cell, the relaxed fractional coordinates put every atom within 0.04 Å of its measured place."], "notes_on_the_results": {"notes": ["Relaxed Sc₅Pb₃: space group P6_3/mcm, 16 atoms in the primitive cell, 24.09 Å³ per atom, 7.29 g/cm³", "Neighbours: Sc1 has 6 Pb at 3.03 Å and 8 Sc (2 at 3.09 and 6 at 3.66 Å). Sc2 has 5 Pb (2 at 2.91, 1 at 3.15 and 2 at 3.37 Å) and 10 Sc (2 at 3.46, 4 at 3.66 and 4 at 3.68 Å). Pb has 9 Sc at 2.91 to 3.37 Å and 2 Pb at 3.58 Å.", "Formation energy: −0.578 eV per atom, from hcp Sc (space group P6_3/mmc, ferromagnetic in the lowest state that our search found in PBE0, unlike the real metal) and fcc Pb (space group Fm-3m).", "Magnetism: no moments. r²SCAN gives moments, which didn't survive in PBE0. Weak ones can be lost as a run starts, so that isn't certain.", "r²SCAN had relaxed the crystal to 24.25 Å³ per atom.", "Band gap (PBE0): none, so it is a metal."]}, "run_times": {"this_calculation": ["The learned potential PET-MAD, first guess at the structure, which DFT may not use (16 atoms): 13 s on 4 vCPUs (AMD EPYC).", "r²SCAN single point, 10 runs (16 atoms): from 7 s (96 k-points, light settings) to 2.0 min (96 k-points, spin-polarised, light settings) on 4 vCPUs, summing to 6.5 min.", "r²SCAN single point, 3 runs (spin-polarised, light settings): from 43 s (16 atoms, 96 k-points) to 96 s (32 atoms, 48 k-points) on 16 vCPUs, summing to 3.1 min.", "r²SCAN relaxation (16 atoms, 150 k-points, 5 steps): 7 s on 16 vCPUs (AMD EPYC).", "r²SCAN single point (16 atoms, 96 k-points, spin-polarised, light settings): 2.0 min on 4 vCPUs (Intel Xeon 6975P-C).", "PBE0 single point, 3 runs (16 atoms, 36 k-points): from 93 s to 5.0 min (spin-polarised) on 16 vCPUs (AMD EPYC), summing to 10 min.", "PBE0 relaxation (16 atoms, 36 k-points, 4 steps): 8.6 min on 16 vCPUs (Intel Xeon).", "Together these used 6.4 vCPU-hours."]}}